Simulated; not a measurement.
{"formula": "Na2S", "space_group": "Fm-3m", "property": "the elastic constants, and the bulk, shear and Young's moduli", "method": {"name": "small strains, starting from the crystal as relaxed in revTPSS", "program": "VASP 6.6.1", "run_in": "revTPSS", "as_run": ["VASP strained the relaxed crystal, in revTPSS."], "in_general": "The cell is strained slightly along each independent direction, its atoms are relaxed, and the elastic constants are read from the stresses, in the ground state's own method and magnetic order. The moduli are Hill's means for a dense polycrystal at 0 K. They say how a perfect crystal gives at first, and nothing of when it yields or breaks. Our DFT code, VASP or ABINIT gives the forces and stresses, and our own scripts fit the constants to them. Outside our DFT code they also relax the atoms, and they correct VASP's stress for its cutoff."}, "notes": ["VASP strained the relaxed crystal, in revTPSS."], "values": {"bulk_modulus_in_GPa": 28, "shear_modulus_in_GPa": 18, "Young's_modulus_in_GPa": 44}, "structure": {"cell": {"a": 6.563}, "sites": [["Na", "8c", 0.25, 0.25, 0.25], ["S", "4a", 0, 0, 0]], "relaxed_in": "revTPSS", "starting_structure": "a measured one from the Crystallography Open Database"}, "notes_on_the_results": {"notes": ["Elastic constants in GPa (atoms relaxed under strains of about 1%): C₁₁ = 53.5, C₁₂ = 15.1, C₄₄ = 17.1.", "A polycrystal, by Hill's mean: bulk modulus 27.9 GPa, shear modulus 17.9 GPa, Young's modulus 44.2 GPa, Poisson's ratio 0.24."]}, "run_times": {"this_calculation": ["The learned potential PET-OMat, finite-difference Hessian to precondition DFT's relaxation, 2 runs (3 atoms): 9 s each on 4 vCPUs (AMD EPYC).", "VASP, revTPSS relaxation in a fixed cell for the elastic constants, 2 runs (3 atoms, 7×7×7 k-mesh, 2 steps): 2.1 to 2.2 min each on 4 vCPUs (AMD EPYC).", "Together these used 19 vCPU-minutes."]}}